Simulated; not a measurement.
{"formula": "Sr3BN3", "space_group": "P4/mmm", "property": "Seebeck coefficient against doping and temperature", "of": {"carriers": "electrons"}, "method": {"name": "Boltzmann equation at a constant relaxation time, on HSE06's bands with spin–orbit coupling, as our own script fitted them to its levels and r²SCAN's", "program": "The DFT code and BoltzTraP2 26.3.1", "known_error": "In our tests on 16 doped crystals with gaps under 1 eV in r²SCAN, it missed 66 measured coefficients by 20 μV/K in the median, and nine in ten by under 70. Our checks add no k-points between the lines that a note describes, so a value can occasionally be off by several times what they show, above all where many bands cross near an edge, as in a supercell."}, "notes": ["Each mass is that of one parabolic band with as many electrons and the same conductivity or Seebeck coefficient.", "The values without an axis are for grains of all orientations side by side.", "While one sign of carrier conducts, the coefficient depends on how the relaxation time changes with energy, and not on its length. The second set of values has scattering in proportion to the density of states, which in doped crystals missed measurements by more, nearly always falling short, and sometimes had the wrong sign.", "Doping only moves the Fermi level in the static crystal's bands, which is crude at 10²¹ per cm³. Phonon drag and polarons are left out, and whether the crystal can be so doped or so heated isn't calculated."], "caution": "Some of these results are doubtful; see the notes after them.", "values": {"net_doping_per_cm3": [1e+18, 1e+19, 1e+20, 1e+21], "seebeck_coefficient_microvolt_per_K": {"300 K": [-359, -174, -51, null], "600 K": [-450, -257, -97, null], "900 K": [-505, -310, -136, null]}, "seebeck_coefficient_with_scattering_by_density_of_states_microvolt_per_K": {"300 K": [-313, -133, -28, null], "600 K": [-400, -208, -58, null], "900 K": [-451, -256, -86, null]}, "seebeck_coefficient_by_axis_microvolt_per_K": {"a": {"300 K": [-359, -174, -51, null], "600 K": [-451, -257, -97, null], "900 K": [-505, -310, -136, null]}, "c": {"300 K": [-359, -174, -51, null], "600 K": [-450, -257, -96, null], "900 K": [-506, -310, -136, null]}}, "conductivity_over_relaxation_time_1e18_per_ohm_m_s": {"300 K": [0.082, 0.81, 7.3, null], "600 K": [0.078, 0.77, 7.1, null], "900 K": [0.074, 0.73, 6.8, null]}, "conductivity_over_relaxation_time_by_axis_1e18_per_ohm_m_s": {"a": {"300 K": [0.062, 0.61, 5.5, null], "600 K": [0.059, 0.58, 5.4, null], "900 K": [0.056, 0.55, 5.2, null]}, "c": {"300 K": [0.12, 1.2, 11, null], "600 K": [0.12, 1.1, 10, null], "900 K": [0.11, 1.1, 10, null]}}, "undoped_seebeck_coefficient_microvolt_per_K": {"600 K": -462, "900 K": -312}, "undoped_seebeck_coefficient_with_scattering_by_density_of_states_microvolt_per_K": {"600 K": -1047, "900 K": -708}, "undoped_seebeck_coefficient_by_axis_microvolt_per_K": {"a": {"600 K": -59, "900 K": -23}, "c": {"600 K": -1194, "900 K": -836}}, "undoped_conductivity_over_relaxation_time_1e18_per_ohm_m_s": {"600 K": 1.9e-05, "900 K": 0.0022}, "undoped_conductivity_over_relaxation_time_by_axis_1e18_per_ohm_m_s": {"a": {"600 K": 1.8e-05, "900 K": 0.0021}, "c": {"600 K": 2e-05, "900 K": 0.0023}}, "undoped_carriers_of_each_sign_per_cm3": {"600 K": 170000000000000.0, "900 K": 2.1e+16}, "fermi_level_above_the_conduction_band_bottom_eV": {"300 K": [-0.04, 0.03, 0.21, null], "600 K": [-0.14, -0.01, 0.19, null], "900 K": [-0.26, -0.08, 0.17, null]}, "conductivity_mass_in_electron_masses": {"300 K": [0.34, 0.35, 0.39, null], "600 K": [0.36, 0.37, 0.4, null], "900 K": [0.38, 0.39, 0.41, null]}, "seebeck_mass_in_electron_masses": {"300 K": [0.35, 0.35, 0.37, null], "600 K": [0.36, 0.36, 0.37, null], "900 K": [0.37, 0.37, 0.38, null]}, "highest_power_factor_over_relaxation_time_1e10_W_per_m_K2_s": {"300 K": 2.5, "600 K": 7.0, "900 K": 13}, "doping_at_that_power_factor_per_cm3": {"300 K": 2e+19, "600 K": 5e+19, "900 K": 5e+20}, "seebeck_coefficient_at_that_power_factor_microvolt_per_K": {"300 K": -136, "600 K": -135, "900 K": -71}, "with_a_coefficient_of_at_least_100_microvolt_per_K": {"highest_power_factor_over_relaxation_time_1e10_W_per_m_K2_s": {"900 K": 13}, "doping_at_that_power_factor_per_cm3": {"900 K": 1e+20}, "seebeck_coefficient_at_that_power_factor_microvolt_per_K": {"900 K": -131}}, "gap_of_these_bands_eV": 1.3}, "structure": {"cell": {"a": 3.825, "c": 8.395}, "sites": [["Sr", "1a", 0, 0, 0], ["Sr", "2h", 0.5, 0.5, 0.2858], ["B", "1b", 0, 0, 0.5], ["N", "1c", 0.5, 0.5, 0], ["N", "2g", 0, 0, 0.3392]], "relaxed_in": "r²SCAN", "starting_structure": "a calculated one from the Open Quantum Materials Database"}, "ground_state": {"method": "r²SCAN", "program": "dft", "energy_above_hull_meV_per_atom": 0, "magnetic_order": "none"}, "notes_on_the_results": {"notes": ["The bands are r²SCAN's, corrected by a fit to HSE06's own levels at 63 k-points. Near the edges the fit misses a point that is left out of it by about 1 meV, on average.", "The bands have a gap of 1.30 eV, against a gap of 0.86 eV in r²SCAN with spin–orbit coupling.", "Within 0.3 eV of their bottom, the conduction bands have minima at Γ (one valley).", "The sums count the calculated bands' states within 1.2 eV of the band edges, with BoltzTraP2's limit on the Fermi function's argument (fd._FD_XMAX) set to 60. For the second set, our script finds the mean squared velocity at each energy in bins of 0.005 meV, on up to eight randomly shifted k-meshes.", "BoltzTraP2 interpolated the bands from 208 k-points that symmetry leaves distinct, and misses further points near the edges by about 1 meV. The crystal's lattice planes lie up to 8.4 Å apart, so each k-point near a band edge was put on a line of 12 across the zone, at right angles to those planes. As a check, the sums were repeated with lines of half as many, and with a Fourier series that is smoother from one line to the next, each time with other random shifts. That changes the given tables of Seebeck coefficients and conductivities by 4% or less, with a coefficient's size taken as at least 86 μV/K and at most 500.", "The undoped values hang on the gap, and the coefficient above all on the assumption that electrons and holes have the same relaxation time. At 600 and 900 K they hold only for a perfect crystal, since a real one's defects can outnumber so few carriers. At 300 K so few carriers cross the gap that they aren't given.", "A null Seebeck coefficient at one doping is where the Fermi level would lie over 0.5 eV beyond the gap, which wasn't calculated.", "The highest power factor is sought among the dopings of 10¹⁷ to 10²¹ per cm³ that give the coefficient the carriers' own sign, and leave the Fermi level within 0.5 eV of the gap. At 900 K it is still rising at one of those limits. At 900 K its coefficient is under 100 μV/K in size, so the carriers' own conduction of heat would leave a poor thermoelectric.", "The remaining notes are on the crystal's structure and ground state.", "At its size, the gap in r²SCAN is typically 20 to 40% too narrow, by our tests, and can be under half the real one."]}, "run_times": {"this_property": ["r²SCAN+SOC single point with band energies, 3 runs (7 atoms, 144 k-points): from 7 s (bands at 55 k-points) to 12 s (bands at 40 k-points) on 16 vCPUs, summing to 27 s.", "r²SCAN+SOC single point with band energies, 2 runs (7 atoms, 144 k-points): 22 s (bands at 4 k-points) and 23 s (bands at 15 k-points) on 4 vCPUs (Intel Xeon).", "Gaussian-process model of a hybrid's correction to the bands, 3 runs: 1 to 2 s each on 4 vCPUs (AMD EPYC), summing to 5 s.", "HSE06+SOC single point with band energies, 2 runs (7 atoms, 64 k-points, light settings): 32 s (bands at 20 k-points) and 68 s (bands at 28 k-points) on 16 vCPUs.", "r²SCAN+SOC single point with band energies (7 atoms, 144 k-points, bands at 99 k-points): 35 s on 16 vCPUs (Intel Xeon).", "BoltzTraP2, band interpolation and Boltzmann transport, 3 runs (7 atoms, 6 bands): from 8 s to 11 s (both of those: 208 irreducible k-points) on 4 vCPUs, summing to 27 s.", "BoltzTraP2, band interpolation and search for valleys (7 atoms, 6 bands, 115 irreducible k-points): 2 s on 4 vCPUs (Intel Xeon).", "Together these used 48 vCPU-minutes."]}}